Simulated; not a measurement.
{"material": "amorphous Al₆₅P₂₂K₈Ca₅ oxide", "family": "silicate glasses and oxynitrides", "design": {"base": "Al", "second": "P", "second_percent": 22, "third": "K", "third_percent": 8, "fourth": "Ca", "fourth_percent": 5, "nitrogen": 0}, "nominal_atomic_percent": {"Al": 24.86, "Ca": 1.91, "K": 3.06, "O": 61.76, "P": 8.41}, "method": "One cell of this glass, which learned potentials quenched from the melt and DFT then relaxed. One cell's values scatter about the glass's. Springs kept the hot anions from pairing. So fast a quench leaves more disorder than a real glass has, and the composition may really crystallise or unmix. VASP then calculated the cells in r²SCAN+rVV10 at one k-point, without spin. A cell counts as relaxed if no force is over 0.15 eV/Å. A learned potential proposes how the ions follow a strain or a field, and directions in which it slides are pinned. That can leave one cell's modulus a fifth too high. The moduli are Voigt's averages, an upper bound. Neighbours are counted within 1.32 times the cation's usual distance to its three nearest anions, and their means are over the cations. The mean bond length averages each kind of bond's median. The formation energy is from the elements' crystals and molecules, whose runs had their own cutoff and k-meshes, with no correction. The electrons' responses are plain r²SCAN's. The spectrum is of independent electrons on a finer mesh, with the empty bands raised by HSE06's shift. Tauc's line is fitted where α is 30,000 to 200,000 per cm, and no gap is given where it ends well below the cells' lowest transitions. The index is at 633 nm, from ε∞ in a finite field, with that spectrum's dispersion.", "check_against_measurements": {"summary": "Against measurements on dense films and bulk glasses of oxides and oxynitrides, this method's mean error, and its root-mean-square error in a change, were: density 1% low and 5% (45 cases); Young's modulus 18% low and 21% (29 cases); index 1% high and 3% (34 cases); dielectric constant κ 3% low and 37% (76 cases); Tauc gap 13% low and 23% (31 cases, and 1 with no value). Over amorphous materials of all sorts, they were 1% high and 2% for 50 bond lengths, and 1% high and 13% for 53 coordination numbers. No formation energy or thermal conductivity was compared.", "properties": {"density": {"bar": "met", "least_change_taken_as_resolved": "12%"}, "Young's modulus": {"bar": "missed, with an error in a change of 21% (23% among films), against a bar of 11% and 64% for predicting no change", "least_change_taken_as_resolved": "26%"}, "refractive index": {"bar": "missed, with an error in a change of 4.1% among films, against a bar of 3.5% and 19% for predicting no change", "least_change_taken_as_resolved": "7%"}, "dielectric constant κ": {"bar": "missed, with an error in a change of 37% (45% among films), against a bar of 15% and 90% for predicting no change", "least_change_taken_as_resolved": "57%"}, "Tauc gap": {"bar": "missed, with an error in a change of 23%, against a bar of 9% and 39% for predicting no change", "least_change_taken_as_resolved": "26%"}, "mean bond length": {"bar": "missed, with an error in a change of 2.7% among films, against a bar of 2% and 22% for predicting no change", "least_change_taken_as_resolved": "4%"}, "mean coordination number": {"bar": "missed, with an error in a change of 13% (15% among films), against a bar of 10% and 69% for predicting no change", "least_change_taken_as_resolved": "17%"}}}, "atoms_in_the_cell": {"Al": 25, "Ca": 2, "K": 3, "O": 61, "P": 8}, "density_g_per_cm3": 2.754, "youngs_modulus_gpa": 103.155, "mean_coordination": 4.789, "mean_bond_length_angstrom": 1.94, "formation_energy_ev_per_atom": -3.009, "static_dielectric_constant": 6.488, "refractive_index": 1.574, "tauc_gap_ev": 6.102, "bulk_modulus_gpa": 69.446, "shear_modulus_gpa": 41.182, "electronic_dielectric_constant": 2.445, "hse06_gap_between_levels_at_gamma_ev": 5.746, "failures": [], "structure_from_the_learned_potential": {"cubic_cell_side_angstrom": 10.8, "positions_angstrom": {"Al": [[4.837, 7.99, 3.841], [10.694, 4.367, 2.664], [3.959, 4.822, 10.115], [10.656, 9.443, 8.98], [1.129, 6.385, 1.176], [6.673, 4.819, 9.765], [9.574, 6.624, 10.006], [2.51, 8.56, 1.734], [8.209, 5.613, 7.771], [2.04, 4.185, 4.853], [6.411, 10.641, 4.91], [1.232, 1.599, 3.185], [10.705, 7.32, 7.075], [8.361, 8.714, 0.41], [7.813, 8.631, 4.364], [9.697, 1.759, 9.2], [8.951, 0.237, 2.871], [7.809, 2.997, 6.985], [2.519, 3.3, 1.111], [4.683, 10.73, 7.586], [3.891, 5.682, 2.35], [6.185, 7.454, 9.665], [1.991, 2.327, 8.766], [0.681, 4.414, 9.971], [9.933, 7.687, 2.298]], "Ca": [[7.561, 5.579, 2.6], [4.923, 4.658, 5.301]], "K": [[4.768, 0.392, 1.766], [7.802, 10.103, 8.241], [10.202, 0.476, 5.964]], "O": [[2.5, 0.795, 9.643], [7.807, 1.659, 2.803], [9.51, 8.442, 9.878], [6.143, 9.166, 3.893], [5.364, 5.997, 10.271], [5.28, 3.637, 9.444], [6.638, 5.937, 6.769], [8.866, 9.588, 1.839], [0.753, 8.258, 1.661], [5.332, 6.492, 3.006], [1.484, 1.73, 7.064], [5.871, 3.065, 6.981], [6.735, 8.78, 10.61], [0.559, 6.257, 10.327], [9.29, 3.712, 1.805], [8.641, 7.468, 3.489], [10.05, 0.139, 9.427], [1.068, 4.367, 1.136], [7.427, 8.123, 6.034], [4.999, 7.399, 5.606], [2.914, 5.085, 6.354], [3.951, 9.742, 8.859], [10.418, 8.987, 7.308], [3.579, 2.784, 7.935], [0.056, 6.124, 2.562], [1.267, 4.619, 8.223], [2.444, 1.795, 1.928], [7.822, 2.312, 5.268], [10.529, 0.814, 2.999], [2.564, 3.575, 10.12], [9.579, 4.615, 10.297], [8.844, 4.534, 6.408], [8.69, 2.269, 10.613], [10.012, 6.593, 5.601], [5.973, 10.36, 6.521], [0.998, 3.335, 3.574], [2.844, 6.788, 1.398], [3.534, 0.483, 6.395], [9.4, 4.676, 4.03], [5.41, 1.235, 8.626], [9.738, 6.359, 8.187], [3.066, 2.755, 5.319], [3.503, 8.804, 3.126], [3.384, 5.802, 8.709], [8.878, 7.026, 0.944], [0.361, 2.69, 9.453], [5.816, 1.327, 4.18], [3.171, 5.014, 3.78], [5.823, 7.953, 7.975], [3.087, 9.674, 0.432], [3.962, 4.393, 1.137], [8.218, 10.355, 4.459], [0.474, 4.493, 5.699], [8.775, 1.807, 7.731], [6.477, 3.715, 3.664], [1.556, 9.239, 9.359], [1.737, 0.806, 4.726], [1.602, 6.945, 7.316], [7.624, 6.389, 9.378], [7.623, 4.099, 8.456], [7.336, 4.283, 0.518]], "P": [[7.015, 2.319, 3.955], [6.184, 7.408, 6.591], [2.471, 1.454, 5.907], [2.282, 5.616, 7.653], [5.044, 2.661, 8.224], [2.743, 10.087, 9.768], [8.748, 3.654, 0.394], [9.917, 5.076, 5.398]]}}, "structure_relaxed_by_dft": {"cubic_cell_side_angstrom": 10.812, "positions_angstrom": {"Al": [[4.841, 7.996, 3.839], [10.706, 4.363, 2.672], [3.957, 4.835, 10.126], [10.665, 9.457, 8.999], [1.13, 6.382, 1.175], [6.671, 4.826, 9.773], [9.581, 6.624, 10.016], [2.509, 8.562, 1.724], [8.216, 5.616, 7.779], [2.045, 4.193, 4.863], [6.419, 10.649, 4.917], [1.234, 1.597, 3.188], [10.709, 7.332, 7.08], [8.375, 8.722, 0.411], [7.824, 8.642, 4.351], [9.708, 1.76, 9.219], [8.957, 0.243, 2.868], [7.817, 3.001, 7.0], [2.522, 3.303, 1.109], [4.686, 10.739, 7.59], [3.899, 5.687, 2.353], [6.191, 7.463, 9.666], [1.995, 2.332, 8.78], [0.683, 4.416, 9.981], [9.949, 7.676, 2.303]], "Ca": [[7.577, 5.574, 2.614], [4.926, 4.653, 5.316]], "K": [[4.773, 0.399, 1.791], [7.822, 10.107, 8.242], [10.2, 0.485, 5.969]], "O": [[2.502, 0.8, 9.658], [7.831, 1.679, 2.822], [9.524, 8.445, 9.889], [6.147, 9.175, 3.9], [5.363, 6.006, 10.268], [5.279, 3.645, 9.447], [6.668, 5.948, 6.758], [8.868, 9.606, 1.838], [0.755, 8.251, 1.663], [5.34, 6.5, 2.998], [1.485, 1.729, 7.082], [5.874, 3.081, 6.99], [6.753, 8.784, 10.611], [0.557, 6.257, 10.337], [9.301, 3.738, 1.799], [8.657, 7.467, 3.492], [10.058, 0.14, 9.456], [1.067, 4.367, 1.136], [7.442, 8.139, 6.023], [5.027, 7.401, 5.597], [2.909, 5.094, 6.364], [3.953, 9.763, 8.87], [10.425, 9.0, 7.325], [3.577, 2.801, 7.946], [0.057, 6.117, 2.565], [1.263, 4.615, 8.232], [2.446, 1.801, 1.931], [7.832, 2.326, 5.286], [10.537, 0.821, 2.99], [2.564, 3.581, 10.131], [9.59, 4.628, 10.302], [8.867, 4.529, 6.425], [8.707, 2.287, 10.628], [10.029, 6.584, 5.613], [5.978, 10.371, 6.528], [1.002, 3.335, 3.58], [2.846, 6.787, 1.394], [3.535, 0.495, 6.407], [9.419, 4.667, 4.044], [5.407, 1.247, 8.621], [9.744, 6.368, 8.194], [3.062, 2.762, 5.34], [3.498, 8.796, 3.121], [3.371, 5.804, 8.722], [8.896, 7.03, 0.941], [0.361, 2.691, 9.467], [5.838, 1.331, 4.191], [3.174, 5.023, 3.785], [5.843, 7.954, 7.969], [3.077, 9.68, 0.423], [3.963, 4.4, 1.135], [8.223, 10.37, 4.451], [0.479, 4.484, 5.708], [8.78, 1.809, 7.754], [6.49, 3.72, 3.68], [1.555, 9.269, 9.351], [1.731, 0.817, 4.74], [1.588, 6.941, 7.329], [7.63, 6.39, 9.387], [7.624, 4.104, 8.464], [7.345, 4.292, 0.513]], "P": [[7.032, 2.327, 3.972], [6.206, 7.418, 6.585], [2.468, 1.46, 5.92], [2.273, 5.618, 7.662], [5.041, 2.673, 8.226], [2.742, 10.104, 9.776], [8.758, 3.673, 0.392], [9.934, 5.068, 5.413]]}}, "run_times": ["melt and quench on the learned potential PET-MAD-S 1.6 (with VASP's single points, to correct its pressure), 6 runs (99 to 100 atoms): 3,510 to 6,638 s each on 4 vCPUs (AMD EPYC, Intel Xeon).", "r²SCAN+rVV10 relaxation in VASP, 6 runs (99 to 100 atoms): 207 to 819 s each on 16 vCPUs (AMD EPYC, Intel Xeon).", "r²SCAN response to a field in VASP, 4 runs (99 to 100 atoms): 477 to 1,092 s each on 16 vCPUs (AMD EPYC, Intel Xeon).", "r²SCAN+rVV10 force constants in VASP, 4 runs (99 to 100 atoms): 457 to 637 s each on 16 vCPUs (AMD EPYC, Intel Xeon).", "r²SCAN+rVV10 elastic constants in VASP, 6 runs (99 to 100 atoms): 624 to 2,132 s each on 16 vCPUs (AMD EPYC, Intel Xeon).", "HSE06 levels in VASP, 4 runs (99 to 100 atoms): 132 to 198 s each on 16 vCPUs (AMD EPYC, Intel Xeon).", "r²SCAN optical spectrum in VASP, 4 runs (99 to 100 atoms): 361 to 619 s each on 16 vCPUs (AMD EPYC, Intel Xeon)."]}